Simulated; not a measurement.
{"formula": "ScZr3N", "space_group": "Pm-3m", "property": "surface energy and work function", "of": {"face": "(1 1 1)", "termination": "half a plane of N, with ScZr3 at 1.32 Å beneath it as cut"}, "method": {"name": "r²SCAN on a slab", "program": "dft", "known_error": "In our r²SCAN tests, work functions were 0.2 eV too low on average and up to 0.7 (37 faces of 16 crystals), and five elements' mean surface energies within 21% of measurement; compounds' are untested."}, "notes": ["The surface stress is rough: in our test on one face of a metal, it went from 0.8 to 1.9 N/m with the mesh and the thickness.", "The cut leaves half of one plane on each side, and a face that ends in a whole plane can have very different values.", "The cut breaks 16.6 Sc–Zr (3.23 Å), 16.6 Zr–Zr (3.23 Å) and 8.3 Zr–N (2.28 Å) bonds per nm², for the two new faces together.", "The slab is bare and stoichiometric. A learned potential (PET-OMat) chose its cut and starting positions, from which r²SCAN relaxed it. A reconstruction may have been missed, and no other thickness was tried."], "caution": "Some of these results are doubtful; see the notes after them.", "values": {"surface_energy_J_per_m2": 1.72, "work_function_eV": 4.1, "tensile_surface_stress_averaged_over_directions_N_per_m": -1.4, "outer_atoms_move_out_from_slab_middle_A": {"N": -1.11}}, "structure": {"cell": {"a": 4.567}, "sites": [["Sc", "1a", 0, 0, 0], ["Zr", "3c", 0, 0.5, 0.5], ["N", "1b", 0.5, 0.5, 0.5]], "relaxed_in": "r²SCAN", "starting_structure": "a calculated one from the Alexandria database", "slab": {"atoms": 60, "thickness_A": 15.8, "surface_cell": {"a": 6.46, "b": 11.19, "gamma": 90.0}}}, "ground_state": {"method": "r²SCAN", "program": "dft", "energy_above_hull_meV_per_atom": 105, "magnetic_order": "none"}, "notes_on_the_results": {"notes": ["Relaxing moves N atoms by up to 1.1 Å, so the values are of a face that has rearranged, and may no longer end as it was cut.", "Another cut of this face gives 1.74 J/m², as the mean of its two sides."]}, "run_times": {"this_property": ["The learned potential PET-OMat, first guess at the structure, which DFT may not use (5 atoms): 10 s on 4 vCPUs (AMD EPYC).", "The learned potential PET-OMat, screening and relaxations of candidate slabs, 3 runs (at most 112 atoms): from 36 s (1 face) to 2.6 min (7 faces) on 16 vCPUs, summing to 3.9 min.", "r²SCAN relaxation in a fixed cell (15 atoms, 64 k-points, cell with vacuum, 5 steps): 28 s on 4 vCPUs (Intel Xeon 6975P-C).", "r²SCAN relaxation in a fixed cell (60 atoms, 24 k-points, cell with vacuum, 8 steps): 8 s on one H100 GPU.", "r²SCAN single point, 3 runs: from 20 s (5 atoms, 2,160 k-points) to 1.8 min (10 atoms, 1,125 k-points) on 4 vCPUs, summing to 2.9 min.", "r²SCAN single point (60 atoms, 45 k-points, cell with vacuum): 2.5 min on 16 vCPUs (Intel Xeon).", "r²SCAN relaxation in a fixed cell, 4 runs (cell with vacuum): from 31 s (30 atoms, 36 k-points, 6 steps) to 2.1 min (50 atoms, 24 k-points, 7 steps) on 16 vCPUs (AMD EPYC), summing to 4.6 min.", "r²SCAN single point, 5 runs: from 21 s (10 atoms, 1,134 k-points) to 1.7 min (50 atoms, 54 k-points, cell with vacuum) on 16 vCPUs (AMD EPYC), summing to 4.5 min.", "r²SCAN single point, 2 runs (5 atoms): 26 s (2,025 k-points) and 29 s (2,268 k-points) on 4 vCPUs (AMD EPYC).", "Together these used 4.4 vCPU-hours and 8 s of an H100.", "These runs were for 6 cuts of its faces together."]}}